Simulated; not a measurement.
{"fragment": "Mo", "formula": "Mo", "face": "hexagonal MoSi₂(10-11)", "about": "Part of a network of reactions for the thermal atomic layer deposition of MoSi2 on itself. The slab was cut from the crystal at rev-vdW-DF2's lattice (a = 4.612, c = 6.600 Å), and is 6.8 Å thick, with its lowest 45% of atoms held and Si outermost. In rev-vdW-DF2 it had the lowest surface energy, by only 0.7%, of 24 endings of 6 low-index faces that aren't polar, each in its smallest cell, at chemical potentials midway between those of the film's equilibria with its two neighbouring solids. In rev-vdW-DF2's tests of this slab with Cl, CO and an adatom, a finer k-mesh than the energies' moved an energy of adsorption by up to 0.02 eV (1.5%), a wider cell (where the site was the same) by 0.02 eV (1.3%), and more held layers by 0.03 eV (2.0%), where the percentages are of those energies' mean size. The solid MoSi2 of a cycle's reactions is the usual form, against which this one's static energy is +0.028 eV an atom in rev-vdW-DF2. The film is taken to be this form of the crystal, though it may grow in another, or be amorphous.", "method": "Plane-wave PAW DFT. rev-vdW-DF2 made the structures and vibrations, from starts that learned potentials proposed, and r²SCAN+rVV10, optB88-vdW and RPBE are single points on those structures. optB88-vdW is close kin to rev-vdW-DF2, so their agreement shows little, and RPBE has no dispersion, so it binds large fragments too weakly. A star marks what is adsorbed. Each fragment is alone in its cell on a clean face, where a film that grows is crowded and rough. Energies are electronic, with no zero-point energy unless they say so. The slab is Mo18Si42, with its lowest 27 atoms held, in a cell of 1.07 nm² by 20 Å, with a dipole correction. Its k-mesh is 2×2 shifted for structures and 3×3 for energies, which are extrapolated from a Gaussian smearing of 0.2 eV. Each energy had a search for lower electronic states. rev-vdW-DF2's also tested for a magnet, and the other methods have spin only where it found one. Free molecules and solids were relaxed in rev-vdW-DF2 too, in cells and meshes of their own, and each method has one cutoff for them and the slab. Atoms count as bonded within 1.22 times the sum of their covalent radii plus 0.1 Å, and hollows of different stacking aren't told apart. Wavenumbers are with the slab held still, so by the reduced mass the stretch of a bond to one of its atoms is too low, by up to about half where that atom is much the lighter.", "search": "The learned potential PET-MAD relaxed 32 starts, which were made by docking it at random sites. Another learned potential relaxed 48 more starts. DFT relaxed 5 of the proposed structures.", "known_errors": ["Against 9 binding energies of H, O and small molecules on Ru, Rh and Ir, derived from measurements, the mean absolute error was 0.33 eV (29% of the mean size) in rev-vdW-DF2, 0.49 (43%) in r²SCAN+rVV10, 0.33 (29%) in optB88-vdW and 0.29 (25%) in RPBE. In rev-vdW-DF2, all of them were too strong. RPBE's error is mostly that of NH₃ and two alkanes, which it binds too weakly or not at all. In rev-vdW-DF2, 7 differences between them of over 0.2 eV (0.61 on average) were 25% off, and 100% had the right sign. So rev-vdW-DF2 missed our pass mark (0.2 eV and 25%, with differences under 50% off and 85% right in sign). Trends between faces are barely tested. No measured case had a halogen, a precursor or a large ligand, or was on Mo or a compound.", "A random 75 early fragments were searched again, about three times as hard and from another seed. In rev-vdW-DF2 that found a state over 0.1 eV lower (3% of a mean formation energy) in 6 of them, by at most 0.8 eV. The larger ones among them had had about 50 to 65 starts on PET-MAD, where later ones have 112."], "formation_energy_eV": {"reaction": "Mo(solid) → Mo*", "rev-vdW-DF2": 1.06, "r²SCAN+rVV10": 1.18, "optB88-vdW": 0.98, "RPBE": 0.94, "range": "0.24 eV, 23% of their mean size (0.20 eV without RPBE)", "signs": "agree"}, "in_rev-vdW-DF2": {"bonded": "Mo to 2 Mo and 4 Si", "bonds_to_the_slab_Å": {"Mo1–Mo(s)": [2.38, 2.62], "Mo1–Si(s)": [2.5, 2.68, 2.83, 2.9]}, "bader_charge_e": 0.27, "work_function_eV": {"clean": 5.07, "with_it": 4.77}, "d_band_centre_of_the_bonded_atoms_when_clean_eV": -0.19, "largest_move_of_a_slab_atom_Å": 0.44, "wavenumbers_cm-1": "108 145 221", "poses_and_their_eV_above_it_on_the_structures_mesh": [["Mo to 2 Mo and 4 Si", 0.0], ["Mo to 1 Mo and 4 Si", 0.01], ["Mo to 2 Mo and 4 Si", 0.15]], "structure_Å": "Mo1 0.00 0.00 0.42; Mo(s) 0.64 -0.86 -1.71; Mo(s) -0.75 1.94 -1.19; Si(s) 1.76 1.61 -0.32; Si(s) -1.51 -2.08 -0.35; Si(s) 2.60 -1.09 0.15; Si(s) -2.82 0.53 0.04"}, "run_times": ["a search for a fragment's poses with the learned potential PET-MAD (61 atoms): 108 s on 16 vCPUs (Intel Xeon).", "relaxations with a learned potential, and not DFT (61 atoms): 6 s on one shared H100.", "rev-vdW-DF2 relaxation of a slab, 6 runs (60 to 61 atoms): 35 to 172 s each on 16 vCPUs (AMD EPYC, Intel Xeon).", "rev-vdW-DF2 single point on a slab, with a search for lower electronic states, 4 runs (60 to 61 atoms): 14 to 332 s each on 16 vCPUs (AMD EPYC, Intel Xeon).", "r²SCAN+rVV10 single point on a slab, with a search for lower electronic states, 2 runs (60 to 61 atoms): 54 to 159 s each on 16 vCPUs (AMD EPYC, Intel Xeon).", "optB88-vdW single point on a slab, with a search for lower electronic states, 2 runs (60 to 61 atoms): 56 to 62 s each on 16 vCPUs (Intel Xeon).", "RPBE single point on a slab, with a search for lower electronic states, 2 runs (60 to 61 atoms): 12 to 26 s each on 16 vCPUs (AMD EPYC, Intel Xeon).", "rev-vdW-DF2 force constants of an adsorbate by finite differences in the DFT code (61 atoms): 38 s on 16 vCPUs (AMD EPYC)."]}